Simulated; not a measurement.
{"property": "adsorption energy", "adsorbate": "SiH2(NHtBu)2", "adsorbate_name": "bis(tert-butylamino)silane", "adsorbate_formula": "C8H22N2Si", "surface": "bare MgO(100)", "series": ["Adsorption of the disubstituted silanes, SiH2X2, on bare MgO(100), changing the group X", "Adsorption of SiH2(NHtBu)2 on bare oxides, changing the oxide"], "definition": "The energy of the slab with one adsorbate, less those of the relaxed clean slab and the free adsorbate, so that a negative one means binding. It has no zero-point, thermal or spin–orbit term.", "method": "Plane-wave PAW DFT, with a dipole correction and Gaussian smearing of 0.01 eV, extrapolated to none. r²SCAN+rVV10 relaxed the slabs at a cutoff of 570 eV with the Γ point. rev-vdW-DF2, RPBE-D3, HSE06-D3 and ωB97M-V are self-consistent single points on those structures, at 510 eV (570 for ωB97M-V). D3 is the dftd3 library's, with zero damping for RPBE and Becke–Johnson damping for HSE06. The free adsorbate is in a box, at Γ, relaxed from a conformer that the learned potential OrbMol chose. The DFT code's cutoffs are the middle of a smooth edge, and its single points have its search for lower electronic states. The slab's runs have no spin, and that with the adsorbate was tested for a magnetic state.", "slab": "The slab was cut from the bulk crystal, with 3 planes, of which the lowest is held. Its back is bare and relaxed. Its cell has 48 Mg and 48 O, and one adsorbate on one side, which is 0.71 per nm².", "search": "The learned potential PET-MAD with D3 and another learned potential proposed poses from 240 starts and 48 further moves. DFT took a few steps in 10 trials, and went on to relax 4. The search was for the whole molecule, and didn't look for its reactions, whose products may lie much lower. Starts were put in contact, so a barrier may lie between the gas and a structure here.", "known_errors": "Against 25 measured energies of small molecules on bare MgO, TiO₂ and ZnO, r²SCAN+rVV10 passed our check. It missed them by 0.12 eV on average (20% of their mean), always binding too strongly, and changes between like cases by 0.08 eV (23%). The other methods' errors in the energies were 9% in rev-vdW-DF2, 17% in RPBE-D3, 24% in HSE06-D3 and 19% in ωB97M-V. None of those adsorbates had Si, so this case counts as unchecked. In 76 adsorptions of molecules on silicon and, less often, its oxide and nitride, mostly weak ones, the mean differences from our values corrected to CCSD(T) were 8% (0.05 eV) for r²SCAN+rVV10, 10% for rev-vdW-DF2, 12% for ωB97M-V, 15% for RPBE-D3 and 17% for HSE06-D3. In 70 random cases, two searches that were at least as thorough as this one differed by over 0.05 eV in five (by up to 1.2 eV, or about 50%), and in a sixth only one of them found a minimum with the molecule whole. So a lower structure is missed in a few per cent or more. In 25 cases, 1.3 to 2 times the area moved the energy by 0.02 eV on average (1%), and 0.19 at most. In 27 cases on nine crystalline faces, a slab half as thick again moved it by 0.01 eV on average (1%) and 0.08 at most, but on rutile TiO₂(110) the thickness moved it by up to 0.3 eV (12%).", "adsorption_energy_eV": {"r²SCAN+rVV10": -1.74, "rev-vdW-DF2": -1.36, "RPBE-D3": -1.93, "HSE06-D3": -2.28, "ωB97M-V": -1.75}, "agreement": "The 5 functionals agree on the sign. They span 0.92 eV, or 53% of r²SCAN+rVV10's value.", "log10_of_the_desorption_rate_per_s": {"about": "Only an estimate, which takes the binding energy for the barrier. Its prefactor of 1e16 per second is assumed, and could be off by two or three powers of ten. Each 0.1 eV of error in the energy is about another, and r²SCAN+rVV10 mostly binds too strongly, so the true rate is probably higher, and may lie outside the range. A reaction may come first.", "150 °C": {"r²SCAN+rVV10": -5, "range_over_the_functionals": [-11, 0]}, "300 °C": {"r²SCAN+rVV10": 1, "range_over_the_functionals": [-4, 4]}}, "in_r²SCAN+rVV10": {"geometry": {"about": "A bond here is a distance within 0.4 Å of the sum of two covalent radii, or 0.3 Å with H.", "binding": "Its Si is bonded to 1 O of the surface; 2 of its N are each bonded to 1 Mg of the surface.", "bonds_to_the_surface": {"adsorbate Si (which had bonds to 2 H and 2 N) to surface O (which had bonds to 5 Mg)": {"ang": [1.72], "bond_index_ICOBI": [0.66]}, "adsorbate N (which had bonds to 1 C, 1 H and 1 Si) to surface Mg (which had bonds to 5 O)": {"ang": [2.39, 2.39], "bond_index_ICOBI": [0.11, 0.1]}}, "height_of_its_lowest_Si_over_the_outermost_Mg_and_O_ang": 1.89, "its_most_changed_bonds_free_and_adsorbed_ang": {"Si–H": [[1.484, 1.57], [1.489, 1.57]], "Si–N": [[1.712, 1.79], [1.72, 1.79]], "C–N": [[1.468, 1.49], [1.469, 1.489]]}, "largest_move_in_the_slab_but_for_H_ang": {"Mg": 0.18}, "shortest_distance_to_its_periodic_images_ang": 3.8}, "parts_of_the_energy_eV": {"straining_the_slab": 0.55, "straining_the_adsorbate": 2.22, "between_its_periodic_images_without_the_slab": -0.01, "joining_the_two_in_those_shapes": -4.5}, "rVV10's_term_within_the_whole_eV": -0.67, "bader_charges_e": {"net_on_the_adsorbate's_atoms": -0.09, "at_its_closest_bonds_before_and_after": {"adsorbate Si (which had bonds to 2 H and 2 N)": [3.03, 3.1], "surface O (which had bonds to 5 Mg)": [-1.74, -1.75], "adsorbate N (which had bonds to 1 C, 1 H and 1 Si)": [-1.55, -1.52], "surface Mg (which had bonds to 5 O)": [1.74, 1.75]}}, "dipole_of_the_free_adsorbate_debye": 1.26, "shift_of_the_vacuum_level_on_adsorption_eV": -0.09, "other_relaxed_structures": [{"binding": "Its Si is bonded to 1 O of the surface; 2 of its N are each bonded to 1 Mg of the surface; 2 of its H are each bonded to 1 Mg of the surface.", "closest_bonds": ["adsorbate Si (which had bonds to 2 H and 2 N) to surface O (which had bonds to 5 Mg), 1.72 Å", "adsorbate N (which had bonds to 1 C, 1 H and 1 Si) to surface Mg (which had bonds to 5 O), 2.39 Å"], "energy_from_the_same_zero_eV": -1.7}, {"binding": "Its N is near enough to the surface's Mg for a long or partial bond. It donates 1 hydrogen bond.", "closest_bonds": ["adsorbate N (which had bonds to 1 C, 1 H and 1 Si) to surface Mg (which had bonds to 5 O), 2.56 Å"], "energy_from_the_same_zero_eV": -1.1}], "structure": {"about": "In Å, from the slab's nearest atom, with z along the outward normal.", "cell_ang": [[11.866, 0.0, 0.0], [0.0, 11.866, 0.0], [0.0, 0.0, 28.0]], "adsorbate": ["Si 0.00 0.00 1.72", "H -1.07 1.15 1.79", "H 1.07 -1.15 1.79", "C 2.65 2.87 3.25", "C 1.28 2.20 3.30", "C 0.20 3.25 3.06", "C 1.07 1.58 4.68", "N 1.28 1.13 2.26", "H 2.73 3.65 4.01", "H 3.45 2.14 3.45", "H 2.83 3.30 2.27", "H -0.80 2.83 3.20", "H 0.33 4.07 3.77", "H 0.25 3.63 2.04", "H 1.16 2.34 5.47", "H 1.81 0.80 4.88", "H 0.08 1.13 4.75", "H 2.13 0.59 2.40", "C -0.20 -3.25 3.06", "C -1.27 -2.19 3.30", "C -1.05 -1.57 4.68", "C -2.65 -2.86 3.27", "N -1.28 -1.13 2.26", "H -0.26 -3.64 2.05", "H 0.81 -2.83 3.19", "H -0.32 -4.06 3.78", "H -0.06 -1.12 4.74", "H -1.79 -0.78 4.88", "H -1.13 -2.32 5.47", "H -2.84 -3.30 2.29", "H -3.44 -2.13 3.47", "H -2.72 -3.64 4.03", "H -2.13 -0.59 2.39"], "nearest_atoms_of_the_slab": ["O 0.00 0.00 0.00", "Mg -1.55 1.56 -0.13", "Mg 1.55 -1.56 -0.13", "O 0.00 2.99 -0.20", "O -0.01 -2.99 -0.20", "Mg -1.57 -1.58 -0.07", "Mg 1.57 1.58 -0.07", "O 3.00 3.00 -0.18", "O -3.00 -3.00 -0.17", "Mg -1.49 -4.47 -0.22", "Mg 1.49 4.47 -0.23", "O -2.99 0.00 -0.16", "O 2.99 0.00 -0.16", "Mg -1.48 4.46 -0.21", "Mg 1.48 -4.46 -0.21", "Mg 4.46 4.46 -0.21", "Mg -4.46 -4.46 -0.21", "O 0.00 5.93 -0.17", "O -2.99 2.99 -0.16", "O 2.99 -2.99 -0.16", "Mg 4.47 1.48 -0.21", "Mg -4.47 -1.49 -0.21", "O 2.97 5.93 -0.17", "O -2.97 -5.94 -0.17"]}}, "orbital_levels_from_the_vacuum_eV": {"about": "A thin slab's edges differ from a thick crystal's, and may be those of either face. An empty level within 1.2 eV of the vacuum is left out.", "r²SCAN+rVV10": {"clean_slab_over_the_whole_zone": {"highest_filled": -5.45, "lowest_empty": -1.36}, "free_adsorbate": {"highest_filled": -5.37}, "with_the_adsorbate_on_the_mesh": {"highest_filled": -5.25, "shares_of_those_on_the_adsorbate": [0.53]}}, "HSE06": {"clean_slab_over_the_whole_zone": {"highest_filled": -6.1, "lowest_empty": -1.22}, "free_adsorbate": {"highest_filled": -6.06}, "with_the_adsorbate_on_the_mesh": {"highest_filled": -5.85, "shares_of_those_on_the_adsorbate": [0.59]}}}, "runs_below": "They are those on the slab with its adsorbate, and any that ran out of memory. The references' had like inputs, and are left out with their warnings. The first steps were stopped after six on purpose, which the DFT code can call a failure.", "run_times": ["relaxations with a learned potential, and not DFT (129 atoms): 42 s on one shared H100.", "search for poses with the learned potential PET-MAD-S 1.6.0 and D3 (129 atoms): 1,642 s on 16 vCPUs (AMD EPYC).", "r²SCAN+rVV10 first steps from several poses in the DFT code, 3 runs (129 atoms): 225 to 1,006 s each on 8 vCPUs (AMD EPYC, Intel Xeon).", "r²SCAN+rVV10 relaxation, 3 runs (129 atoms): 230 to 954 s each on 8 vCPUs (AMD EPYC, Intel Xeon).", "r²SCAN+rVV10 single point, 3 runs (129 atoms): 116 to 441 s each on 8 vCPUs (AMD EPYC, Intel Xeon).", "rev-vdW-DF2 and RPBE single points (129 atoms): 40 s on 8 vCPUs (AMD EPYC).", "HSE06 single point (129 atoms): 347 s on 8 vCPUs (AMD EPYC).", "run in the DFT code that needed more memory: 933 s on 8 vCPUs (Intel Xeon).", "ωB97M-V single point (129 atoms): 398 s on 16 vCPUs (AMD EPYC)."]}